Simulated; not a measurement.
{"formula": "Ca6Bi2NS", "space_group": "Fm-3m", "property": "Bader charges", "method": {"name": "r²SCAN+rVV10, with Bader's analysis of the density", "program": "our DFT code", "known_error": "In our tests on over 100 crystals, our DFT code's and VASP's mean charges of an element differed by 0.01 e in the median, and by about 0.3 e at most, in perchlorates, where our DFT code's match a calculation with all the electrons."}, "notes": ["A Bader charge is not an oxidation state: in a salt it's usually smaller, and in an alloy it also counts how the atoms share the space.", "Our own script averages the atoms' charges, and gives any maximum of the density on a bond between two like atoms of a non-metal or metalloid to those atoms.", "Electrons between the atoms, as in an electride, count as an atom's unless the density has a maximum there.", "The values leave out spin–orbit coupling."], "values": {"mean_charges_e": {"Ca": 1.35, "Bi": -2.2, "N": -2.07, "S": -1.62}, "mean_basin_volumes_Å3": {"Ca": 15.3, "Bi": 60.0, "N": 19.5, "S": 30.3}}, "structure": {"cell": {"a": 10.156}, "sites": [["Ca", "24e", 0.2344, 0, 0], ["Bi", "8c", 0.25, 0.25, 0.25], ["N", "4a", 0, 0, 0], ["S", "4b", 0.5, 0.5, 0.5]], "relaxed_in": "r²SCAN+rVV10", "starting_structure": "a calculated one from the Alexandria database"}, "ground_state": {"method": "r²SCAN+rVV10", "program": "our DFT code", "energy_above_hull_meV_per_atom": 88, "magnetic_order": "none"}, "run_times": {"this_property": ["Our DFT code, r²SCAN+rVV10 single point with Bader charges (10 atoms, 7×7×7 k-mesh): 20 s on 4 vCPUs (AMD EPYC)."]}}